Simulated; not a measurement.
{"formula": "Ga2Te2Se", "space_group": "Cc", "property": "band gap", "method": {"name": "HSE06, without phonons or spin–orbit coupling, but for the values that name the coupling", "program": "dft", "known_error": "In our tests on 150 semiconductors to which it gave 1 to 4 eV, HSE06 missed the measured gap by 0.3 eV on average, and was up to about 1 eV too narrow in ionic ones."}, "notes": ["The change that spin–orbit coupling makes to the gap is from HSE06 made self-consistent with it.", "In our tests on 16 gaps under 4 eV, HSE06 with the coupling was 0.2 eV narrower than measured on average, and it can be 1 eV narrower in an ionic crystal."], "structure": {"cell": {"a": 12.319, "b": 7.003, "c": 7.669, "beta": 119.77}, "sites": [["Ga", "4a", 0, 0.078, 0], ["Ga", "4a", 0.1539, 0.4163, 0.4777], ["Te", "4a", 0.2122, 0.0864, 0.6356], ["Te", "4a", 0.3609, 0.3778, 0.1048], ["Se", "4a", 0.0268, 0.4186, 0.1053]], "relaxed_in": "r²SCAN+rVV10", "starting_structure": "a calculated one from the Open Quantum Materials Database"}, "values": {"band_gap_eV": 1.12, "gap_type": "direct", "valence_top_at": "Γ", "conduction_bottom_at": "Γ", "least_direct_gap_eV": 1.12, "band_gap_with_spin_orbit_eV": 1.02, "least_direct_gap_with_spin_orbit_eV": 1.02}, "measured": ["Measured on Ga2SeTe2 (defect zincblende, vacancies without long-range order, F-43m): band gap 1.27 eV (optical transmission and reflectance).", "Measured on Ga2SeTe2 (defect zincblende with ordered vacancy planes, F-43m): band gap 1.22 eV (optical transmission and reflectance)."], "ground_state": {"method": "r²SCAN+rVV10", "program": "dft", "energy_above_hull_meV_per_atom": 35, "band_gap_eV": 0.74, "band_gap_with_spin_orbit_eV": 0.66, "magnetic_order": "none"}, "notes_on_the_results": {"notes": ["The remaining notes are on the crystal's structure and ground state.", "Another structure of this formula, one from OQMD in space group Cc too but with its atoms arranged differently, lies 20 meV per atom below the crystal."]}, "run_times": {"this_property": ["HSE06 single point with band energies (10 atoms, 60 k-points, bands at 4 k-points): 31 s on 16 vCPUs (AMD EPYC).", "HSE06 single point (10 atoms, 16 k-points): 11 s on 16 vCPUs (AMD EPYC).", "HSE06+SOC single point (10 atoms, 16 k-points): 82 s on 16 vCPUs (AMD EPYC).", "Together these used 33 vCPU-minutes."]}}